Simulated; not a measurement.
{"formula": "TlYMgBr6", "space_group": "P-31c", "property": "relaxed structure and formation energy", "method": {"name": "r²SCAN+rVV10", "program": "our DFT code"}, "notes": ["A learned potential took the relaxation's first steps, and DFT finished it. No distortion of lower symmetry was looked for, except any that an order of spins or orbitals brings, so the crystal may be unstable against one.", "The values with spin–orbit coupling rest on a further run, with no atom moved. All the others leave it out. In our tests on six compounds, our DFT code and VASP differed by 0.01 eV per atom on average in the coupling's effect on the formation energy.", "The hull is built from a list of measured and predicted phases of these elements, in the same method. Most of those were relaxed by a learned potential and then loosely by DFT, which in a few left the potential's cell as it was.", "In our tests the cohesive energies of 22 transition metals missed by 0.4 eV per atom on average, and a compound carries its elements' errors in proportion.", "Without spin–orbit coupling, which lowers free atoms of Tl, Pb, Bi and Po, the cohesive energy is too high.", "Our list of phases has no other structure of this formula, so none was compared.", "The gap of a halide in r²SCAN+rVV10 is typically 25 to 35% too narrow, by our tests.", "With spin–orbit coupling a gap in r²SCAN+rVV10 is usually too narrow, so it needn't be nearer the real one than the gap without."], "values": {"formation_energy_eV_per_atom": -1.714, "energy_above_hull_meV_per_atom": 35, "cohesive_energy_eV_per_atom": 3.65, "band_gap_eV": 3.93, "gap_is_direct": true, "least_direct_gap_eV": 3.93, "density_g_per_cm3": 4.37, "volume_Å3_per_atom": 33.66, "magnetic_order": "none", "formation_energy_with_spin_orbit_eV_per_atom": -1.691, "band_gap_with_spin_orbit_eV": 3.77, "least_direct_gap_with_spin_orbit_eV": 3.77, "dimensions_of_bonding": 3, "is_polar": false, "nearest_neighbours_Å": {"Mg–Br": 2.68, "Y–Br": 2.79, "Tl–Br": 3.26}, "neighbours": {"Tl": "6 Br at 3.26 Å [TlBr₆ octahedron]", "Y": "6 Br at 2.79 Å [YBr₆ octahedron, angles 81 to 98°]", "Mg": "6 Br at 2.68 Å [MgBr₆ octahedron, angles 85 to 98°]", "Br": "1 Mg at 2.68 Å, 1 Y at 2.79 Å and 1 Tl at 3.26 Å"}, "lowest_mixture_of_other_formulas": [{"formula": "Tl2YBr5", "space_group": "Pnma", "share_of_atoms": 0.444, "formation_energy_eV_per_atom": -1.586, "structure_is_by_analogy": true}, {"formula": "MgBr2", "space_group": "P-3m1", "share_of_atoms": 0.333, "formation_energy_eV_per_atom": -1.71, "structure_is_from": "the Materials Project"}, {"formula": "YBr3", "space_group": "C2/m", "share_of_atoms": 0.222, "formation_energy_eV_per_atom": -2.13, "structure_is_from": "the Materials Project"}], "energy_above_that_mixture_meV_per_atom": 35}, "structure": {"cell": {"a": 7.089, "c": 13.919}, "sites": [["Tl", "2b", 0, 0, 0], ["Y", "2c", "1/3", "2/3", 0.25], ["Mg", "2d", "2/3", "1/3", 0.25], ["Br", "12i", 0.0122, 0.3797, 0.6365]], "relaxed_in": "r²SCAN+rVV10", "before_relaxation": {"source": "a calculated one from the Alexandria database", "space_group": "P-31c", "cell": {"a": 7.179, "c": 14.572}, "sites": [["Tl", "2b", 0, 0, 0], ["Y", "2c", "1/3", "2/3", 0.25], ["Mg", "2d", "2/3", "1/3", 0.25], ["Br", "12i", 0.0113, 0.3779, 0.6413]]}}, "notes_on_the_results": {"notes": ["Through its 6 Br, Tl shares corners with 6 Y and 6 Mg. Through its 6 Br, Y shares edges with 3 Mg, and corners with 6 Tl. Through its 6 Br, Mg shares edges with 3 Y, and corners with 6 Tl.", "The formation energy is relative to hcp Tl, hcp Y (ferromagnetic in r²SCAN+rVV10, unlike the real metal; the moments lower that metal by about 40 meV per Y atom), hcp Mg and solid Br₂.", "No moments survive from a start with parallel spins.", "The band gap is direct, at Γ."], "on_the_method": {"known_error": "On compounds with a large volume per atom in our tests, it missed measured formation enthalpies by 0.06 eV per atom and volumes by 1.7% on average. Its competing phases and elements may have used any of our builds. Put on one zero, their energies agreed within 0.13 meV per atom in nine of ten, but about one magnetic run in fifty ended in another state."}}, "run_times": {"relaxation_and_ground_state": ["The learned potential PET-MAD, first guess at the structure, which DFT may not use (18 atoms): 9 s on 4 vCPUs (AMD EPYC).", "Our DFT code, r²SCAN+rVV10 single point (18 atoms, 32 k-points, spin-polarised): 12 s on 16 vCPUs (Intel Xeon).", "Our DFT code, r²SCAN+rVV10 single point (18 atoms, 12 k-points): 12 s on 4 vCPUs (Intel Xeon).", "Our DFT code, r²SCAN+rVV10 relaxation, 2 runs (18 atoms): 14 s (32 k-points, 7 steps) and 16 s (75 k-points, 2 steps) on 16 vCPUs (Intel Xeon).", "Our DFT code, r²SCAN+rVV10 single point with band energies (18 atoms, 32 k-points, bands at 28 k-points): 10 s on 16 vCPUs (Intel Xeon).", "Our DFT code, r²SCAN+rVV10 single point with band energies (18 atoms, 32 k-points, bands at 3 k-points): 17 s on 4 vCPUs (Intel Xeon).", "Our DFT code, r²SCAN+rVV10+SOC single point with band energies, 2 runs (18 atoms, 12 k-points): 14 s (bands at 8 k-points) and 26 s (with a search for the band edges over many further k-points) on 16 vCPUs (Intel Xeon).", "Together these used 27 vCPU-minutes."]}}